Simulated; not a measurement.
{"film": "amorphous In–Zn oxide (In:Zn = 1:1)", "defect": "one added H", "method": "Plane-wave PAW DFT in VASP 6.6.1, with the potentials In_d, Ga_d_GW, Zn, O and H, at 450 eV, in a periodic amorphous cell of about 72 metal atoms, made self-consistent at the one k-point (¼, ¼, ¼). Each run begins with a rough one in PBEsol, which in a charged cell gives a BRMIX warning, as it starts from neutral atoms. Every run is a single point at a structure that r²SCAN relaxed in our DFT code, in a cell that a learned potential had quenched. A defect's structure is a minimum from a search about one site. It needn't be the lowest there, nor its charge the stable one. The cell has one defect for about 100 O, and a uniform background cancels any charge. Its O are matched to the perfect film's by the least movement, which also names any vacant site, and a distance from the defect is from the nearest of that site and its H. r²SCAN and LAK are meta-GGAs, and HSE06 is a screened hybrid. A quadrupole coupling, as NMR sees it, is C_Q = eQV_zz/h, where V_zz is the largest principal value in size of the electric field gradient at the nucleus, with the atoms at rest and no spin. η is that tensor's asymmetry, from 0 to 1, and near 1 the sign of C_Q means little. Q is 2.85783 for ²H, −25.58 for ¹⁷O, 772 for ¹¹⁵In, 107 for ⁷¹Ga and 122 for ⁶⁷Zn, in mb (Pyykkö, Mol. Phys. 116, 1328, 2018), the last good to 8%. The cores are frozen, so their polarisation is left out. The atoms described are any H, any hydroxyl's O, the nearest metal to any H on metal and, where electrons are trapped, the nearby metal or pair of metals whose spheres gain most s electrons in r²SCAN. Beside an H, those must also match the metals that hold the electrons in our DFT code. If that leaves no O or no metal, the most changed one is added, which is that within 4 Å whose 1s level the defect moves most, up or down. In, Ga and Zn count as bonded to O within 2.65, 2.35 and 2.5 Å, and to H within 2.45, 2.2 and 2.25, and H to O within 1.3.", "film's_making": "The film is modelled by 7 cubic, periodic and stoichiometric cells of 162 atoms, with no surface and no hydrogen of their own. A learned potential cooled each from a melt, at 10 K/ps from 1,900 to 700 K, at no pressure. 5 more of this film's cells were dropped for beginning to crystallise. r²SCAN relaxed the cells to zero pressure, though a cube keeps a shear stress of about 1 GPa, and aged them: it put a vacancy (neutral, and +2) or a proton at each O, or a hydride beside each metal atom, relaxed, undid that and relaxed again, and kept any form that was over 0.04 eV lower with no O–O or metal–metal bond. A wider search can still find lower ones. A sputtered or ALD film isn't made so, and its structure may differ.", "known_errors": "Against PySCF's r²SCAN with all electrons in 11 small molecules, the gradients at In, Ga and Zn were on average 10 to 12% too small with the usual potentials, and 2 to 4% with semicore ones, which free the next s and p shells. With either they were about 4% too small at O, and 3% too large at H. In four cells of amorphous InGaZnO₄, semicore potentials raised In's by 10%, Ga's by 9% and Zn's by 4%. No value here is corrected for that. In five defects' cells with the usual potentials, a cutoff of 600 eV or four k-points moved an element's in r²SCAN by under 1% on average. No larger cell was tried, and no second code has repeated a film.", "lab_check": "Against seven measured couplings of Zn, Ga and O in crystalline oxides and hydroxides, r²SCAN's median miss was 20%, which misses our bar of 15%, LAK's 20% and HSE06's 18%. r²SCAN's were 20 to 26% too small at three Ga, 43% at the one Zn, and up to 17% too large at three O. With semicore potentials, which we tried afterwards, its median miss was 18%. We found none at In or H, or in a film.", "series": "Quadrupole couplings: added H atoms in amorphous In–Zn oxide (In:Zn = 1:1)", "cell": {"name": "cell 5, site 127", "atoms_with_no_defect": "In36 Zn36 O90", "side_Å": 12.79, "film's_density_g/cm³": 6.32}, "charge": "+1", "hydrogen_is": "a hydroxyl", "atoms_within_4_Å_of_the_defect_or_described_below,_by_their_numbers_in_this_cell,_xyz_in_Å": "H 162: 0.00 0.00 0.00; O 127: 0.78 0.44 -0.45; O 133: -1.27 -0.74 0.88; Zn 51: 0.34 1.90 -1.58; Zn 55: 1.60 -0.99 -1.64; O 110: 0.65 -2.48 -0.71; O 98: 1.70 -0.85 1.93; In 12: 2.06 1.12 1.41; In 3: -0.20 -1.05 2.75; In 30: -1.38 -2.68 0.03; In 7: -3.06 0.47 0.70; O 152: 0.94 2.80 1.69; In 32: 2.10 -2.56 0.88; O 81: -1.41 2.81 -1.70; O 150: 3.26 -1.37 -0.59; O 74: -0.36 0.87 3.66; O 161: -2.49 2.61 1.18; O 126: -3.56 0.49 -1.32; O 145: -2.84 -2.26 -1.45; O 153: 0.46 1.79 -3.53; O 156: 0.40 -3.46 1.92", "nuclei": [{"nucleus": "²H of atom 162", "is": "a hydroxyl's H", "neighbours_(and_how_many_O_each_metal_has)": "nearest O at 1.002 and 1.71 Å; its O has Zn at 1.90 Å (4 O), Zn at 2.03 Å (4 O), In at 2.35 Å (5 O)", "C_Q_MHz": {"r²SCAN": 0.187, "LAK": 0.186, "HSE06": 0.188}, "η": {"r²SCAN": 0.01, "LAK": 0.01, "HSE06": 0.01}}, {"nucleus": "¹⁷O of atom 127", "is": "a hydroxyl's O", "neighbours_(and_how_many_O_each_metal_has)": "Zn at 1.90 Å (4 O), Zn at 2.03 Å (4 O), In at 2.35 Å (5 O); H at 1.002 Å", "from_the_defect_Å": 1.0, "in_the_perfect_film": "Zn at 1.84 Å (4 O), Zn at 1.90 Å (4 O), In at 2.09 Å (5 O)", "moved_from_there_Å": 0.34, "in_the_perfect_film_in_r²SCAN": {"C_Q_MHz": 5.1, "η": 0.59}, "C_Q_MHz": {"r²SCAN": -4.27, "LAK": -4.51, "HSE06": -4.34}, "η": {"r²SCAN": 0.08, "LAK": 0.09, "HSE06": 0.08}}, {"nucleus": "⁶⁷Zn of atom 55", "is": "the most changed metal within 4 Å", "neighbours": "O at 1.89, 2.00, 2.00 and 2.03 Å; nearest metal In at 3.01 Å", "from_the_defect_Å": 2.49, "in_the_perfect_film": "O at 1.90, 1.91, 2.03 and 2.06 Å; nearest metal Zn at 3.01 Å", "moved_from_there_Å": 0.07, "in_the_perfect_film_in_r²SCAN": {"C_Q_MHz": -23.3, "η": 0.55}, "C_Q_MHz": {"r²SCAN": -21.4, "LAK": -21.7, "HSE06": -22.4}, "η": {"r²SCAN": 0.33, "LAK": 0.34, "HSE06": 0.31}}], "other_atoms_within_4_Å": {"columns": "the atom (and its neighbours), its distance from the defect in Å, C_Q in MHz in the perfect film in r²SCAN, the same here in r²SCAN, LAK and HSE06, and η here in r²SCAN", "rows": ["O 133 (In3) 1.71 6.26 3.72 3.48 3.94 0.57", "Zn 51 (4 O) 2.49 -27.6 -16.0 -16.0 -16.5 0.59", "O 110 (In2Zn2) 2.66 -2.49 -2.41 -2.33 -2.55 0.38", "O 98 (In3, was In3Zn) 2.71 3.52 5.18 4.86 5.42 0.24", "In 12 (5 O) 2.74 143 261 260 278 0.53", "In 3 (6 O) 2.95 99 -176 -175 -183 0.55", "In 30 (5 O) 3.02 177 153 152 160 0.69", "In 7 (6 O) 3.17 -238 -224 -224 -236 0.38", "O 152 (InZn2) 3.41 -3.21 -3.25 -3.03 -3.47 0.77", "In 32 (5 O) 3.43 -81 -127 -126 -132 0.19", "O 81 (In3Zn) 3.57 2.86 2.96 2.74 3.12 0.73", "O 150 (InZn3) 3.59 2.40 2.26 2.14 2.36 0.45", "O 74 (In3Zn) 3.78 3.82 3.80 3.52 4.06 0.50", "O 161 (In4) 3.80 -3.35 -3.47 -3.25 -3.68 0.29", "O 126 (In4) 3.83 2.63 2.47 2.19 2.70 0.61", "O 145 (In3) 3.90 3.57 3.60 3.29 3.85 0.30", "O 153 (InZn3) 3.98 -2.66 -2.51 -2.35 -2.63 0.14", "O 156 (In3Zn) 3.98 -1.37 -1.13 -1.05 -1.22 0.92"]}, "run_times": ["r²SCAN ground state, with core levels and field gradients, in VASP, 2 runs (162 to 163 atoms): 924 to 1,143 s each on 16 vCPUs (AMD EPYC).", "LAK ground state, with core levels and field gradients, in VASP (163 atoms): 970 s on 16 vCPUs (AMD EPYC).", "HSE06 ground state, with core levels and field gradients, in VASP (163 atoms): 1,820 s on 16 vCPUs (Intel Xeon)."]}